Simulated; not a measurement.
{"formula": "CuMgInTe3", "space_group": "Cm", "property": "point defect", "of": {"defect": "Sn on In's site"}, "method": {"name": "HSE06 supercell at one k-point, with the atoms held where r²SCAN+rVV10 left them after a search in PBEsol, and corrected for its size", "program": "VASP 6.6.1, with our DFT code for the band gap and the permittivities, and pydefect 0.10.1 for the correction"}, "notes": ["Charges from +1 to −1 were calculated, in a supercell of 48 atoms whose images lie 10.9 Å apart. There, at one mean-value k-point, away from Γ, VASP relaxed twelve defect structures with PBEsol, and then, with r²SCAN+rVV10, the best at each charge that the defect held. A relaxation stops, often at its first step in the second functional, once it is predicted to gain under 4 meV more in the first or 8 meV in the second, and that gain is counted. One that runs out of steps may have up to 50 meV left. The size correction (after Kumagai and Oba) uses a static permittivity of 10.5 to 11.0 by axis.", "Only the nearest neighbours are listed, so longer bonds may be left out.", "The remaining notes are on the crystal's structure and ground state.", "r²SCAN+rVV10 puts Cu's and Ag's filled d levels too high, so such a compound's gap is typically 0.6 to 1.1 eV too narrow, and can close.", "With spin–orbit coupling a gap in r²SCAN+rVV10 is usually too narrow, so it needn't be nearer the real one than the gap without."], "values": {"host_band_gap_eV": 1.42, "stable_charges": [1, 0, -1], "transition_levels": [{"charges": "+1/0", "above_valence_band_eV": 0.87, "below_conduction_band_eV": 0.55}, {"charges": "0/-1", "above_valence_band_eV": 1.14, "below_conduction_band_eV": 0.28}]}, "structure": {"cell": {"a": 14.748, "b": 4.443, "c": 6.277, "beta": 115.18}, "sites": [["Cu", "2a", 0, 0, 0], ["Mg", "2a", 0.3384, 0, 0.3245], ["In", "2a", 0.6631, 0, 0.6373], ["Te", "2a", 0.1572, 0, 0.9131], ["Te", "2a", 0.4985, 0, 0.2042], ["Te", "2a", 0.8448, 0, 0.5957]], "relaxed_in": "r²SCAN+rVV10", "starting_structure": "a calculated one, made by putting other elements into a structure from the Materials Project or the Crystallography Open Database and relaxing it with the learned potential PET-OMat"}, "ground_state": {"method": "r²SCAN+rVV10", "program": "our DFT code", "energy_above_hull_meV_per_atom": 27, "magnetic_order": "none"}, "notes_on_the_results": {"notes": ["VASP then ran HSE06 on three of the defect's structures and on the perfect cell, with the atoms held. Those are the states that were stable in r²SCAN or might become so, and the hybrid hasn't tested any other charge. The valence-band top is the perfect cell's highest level, moved by r²SCAN's step from its k-point to the true top, and the gap of 1.4 eV is HSE06's by our DFT code. These values leave out spin–orbit coupling, which narrows the ground state's gap by 0.12 eV.", "As the Fermi level rises through the gap, the defect's charge goes from +1 to 0, then −1. (+1/0) lies 0.87 eV above the valence-band top and 0.55 eV below the conduction-band bottom. (0/−1) lies 1.14 eV above the valence-band top and 0.28 eV below the conduction-band bottom.", "Counting from the valence-band top, the study from r²SCAN+rVV10's energies, in the same gap, has (+1/0) at 0.84 eV; (0/−1) at 1.09 eV.", "At a charge of +1, it has 4 Te at 2.79 to 2.85 Å, where In had 4 Te at 2.77 to 2.84 Å. At a charge of 0, with one unpaired electron and 83% of the atoms' spin on one Sn and four Te, it has 4 Te at 2.88 to 2.96 Å, where In had 4 Te at 2.77 to 2.84 Å. At a charge of −1, it has 3 Te at 2.82 to 3.01 Å, 1 Cu at 2.95 Å, 1 Mg at 3.25 Å and 1 In at 3.30 Å, where In had 4 Te at 2.77 to 2.84 Å (of which 1 Te is now 4.28 Å away), and lies 1.8 Å off the site."], "on_the_method": {"known_error": "Twenty donors' levels were 0.13 eV from measured ones on average, but the eight deeper than 0.1 eV were 0.3 off and the worst 1.2."}}, "run_times": {"this_property": ["Our DFT code, r²SCAN single point, 2 runs (6 atoms): 12 s (48 k-points) and 22 s (192 k-points) on 4 vCPUs (AMD EPYC).", "Our DFT code, r²SCAN single point with band energies, 2 runs (6 atoms, 135 k-points): 18 s (bands at 22 k-points) and 35 s (bands at 164 k-points) on 4 vCPUs (AMD EPYC).", "Our DFT code, HSE06 single point with band energies (6 atoms, 72 k-points, bands at 3 k-points): 80 s on 16 vCPUs (AMD EPYC).", "Our DFT code, r²SCAN single point with band energies (6 atoms, 135 k-points, bands at 4 k-points): 12 s on 4 vCPUs (Intel Xeon 6975P-C).", "Our DFT code, r²SCAN DFPT Γ-point phonons, permittivity and Born charges with their ground state (6 atoms, 135 k-points, further k-points of its own for the field's response): 4.6 min on 4 vCPUs (Intel Xeon 6975P-C).", "pydefect, finite-size charge corrections, 19 runs: 1 to 5 s each on 4 vCPUs, summing to 53 s.", "Its runs, timed or not, include those on the perfect crystal, and the semilocal search for the defect's structures."]}}